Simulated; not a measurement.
{"formula": "Ca2P2S6", "space_group": "P2_1/c", "property": "point defect", "of": {"defect": "O on S's site", "site": ["S", "4e", 0.0797, 0.1937, 0.9324]}, "method": {"name": "HSE06 supercell at one k-point, with the atoms held where r²SCAN left them after a search in PBEsol, and corrected for its size", "program": "VASP 6.6.1, with our DFT code for the band gap and the permittivities, and pydefect 0.10.1 for the correction", "known_error": "This sort of defect wasn't checked systematically, but donors' levels deeper than 0.1 eV were 0.3 eV from measured ones on average, and anion vacancies' 0.5 eV."}, "notes": ["An electron that might trap itself beside it wasn't sought.", "The remaining notes are on the crystal's structure and ground state.", "The gap in r²SCAN is typically 20 to 30% too narrow, by our tests."], "caution": "Some of these results are doubtful; see the notes after them.", "structure": {"cell": {"a": 6.575, "b": 7.316, "c": 11.135, "beta": 124.07}, "sites": [["Ca", "4e", 0.2134, 0.1193, 0.2525], ["P", "4e", 0.1351, 0.6087, 0.0659], ["S", "4e", 0.0797, 0.1937, 0.9324], ["S", "4e", 0.2748, 0.6933, 0.9531], ["S", "4e", 0.3832, 0.0067, 0.7592]], "relaxed_in": "r²SCAN", "starting_structure": "a calculated one from the Materials Project"}, "values": {"stable_charges": null, "transition_levels": null}, "ground_state": {"method": "r²SCAN", "program": "our DFT code", "energy_above_hull_meV_per_atom": 0, "magnetic_order": "none"}, "notes_on_the_results": {"notes": ["Charges from +2 to −2 were calculated, in a supercell of 60 atoms whose images lie 9.8 Å apart. There, at one mean-value k-point, away from Γ, VASP relaxed 17 defect structures with PBEsol, and then, with r²SCAN, the best at each charge that the defect held. A relaxation stops, often at its first step in the second functional, once it is predicted to gain under 4 meV more in the first or 8 meV in the second, and that gain is counted. One that runs out of steps may have up to 50 meV left. The size correction (after Kumagai and Oba) uses a static permittivity of 8.8 to 11.6 by axis. Of three sites it is on the one that is lowest at a charge of 0, by 0.08 and 0.17 eV in PBEsol. Its other charges were started only there, and on another site its levels may differ.", "VASP then ran HSE06 on four of the defect's structures and on the perfect cell, with the atoms held. Those are the states that were stable in r²SCAN or might become so, and the hybrid hasn't tested any other charge. The valence-band top is the perfect cell's highest level, moved by r²SCAN's step from its k-point to the true top, and the gap of 4.2 eV is HSE06's by our DFT code.", "Its levels in HSE06 aren't settled, since the study in r²SCAN, with self-interaction taken out, traps a hole on it, and the hybrid binds it less than that study does, and by under 0.6 eV if at all, on a structure from that study.", "Counting from the valence-band top, the study from r²SCAN's energies, in the same gap, has (+1/0) at 0.35 eV; (0/−2) at 3.62 eV. That study's energy at a charge of +1 isn't plain r²SCAN's, whose self-interaction tends to spread a carrier. The trapped hole's energy is taken from its orbital, as calculated in the same structure without that carrier. Not all of that study's levels are settled.", "These further numbers aren't settled. By HSE06's own states, at +1, 0, −1 and −2, (+1/0) lies 0.14 eV above the valence-band top, and (0/−2) lies 0.56 eV below the conduction-band bottom."]}, "run_times": {"this_property": ["Our DFT code, r²SCAN single point (20 atoms, 24 k-points): 10 s on 4 vCPUs (AMD EPYC).", "Our DFT code, HSE06 single point with band energies (20 atoms, 12 k-points, bands at 3 k-points): 85 s on 16 vCPUs (AMD EPYC).", "Our DFT code, r²SCAN single point with band energies (20 atoms, 54 k-points, bands at 4 k-points): 8 s on 16 vCPUs (AMD EPYC).", "Our DFT code, r²SCAN DFPT Γ-point phonons, permittivity and Born charges with their ground state (20 atoms, 24 k-points, further k-points of its own for the field's response): 45 s on 16 vCPUs (AMD EPYC).", "pydefect, finite-size charge corrections, 31 runs: 2 to 4 s each on 4 vCPUs, summing to 84 s.", "Its runs, timed or not, include those on the perfect crystal, and the semilocal search for the defect's structures."]}}